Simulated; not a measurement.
{"formula": "Ba3CdTi2O8", "space_group": "P-3m1", "property": "refractive index and optical absorption", "method": {"name": "r²SCAN by independent particles, moved to HSE06's gap, without excitons, local fields, phonons or spin–orbit coupling", "program": "dft", "known_error": "In our tests on 54 crystals with direct gaps over 1.2 eV, it missed the refractive index measured below the gap by 3% on average, while Abbe numbers were about a quarter too high, and absorption near the edge was often only half the measured."}, "notes": ["The onsets share the error of HSE06's gap. In our tests on 35 oxides of early transition metals to which it gave over 4 eV, HSE06's gap was always wider than the measured one, mostly an edge of absorption, by 1.0 eV on average.", "The remaining notes are on the crystal's structure and ground state.", "In a wide-gap oxide of Ti, V, Nb, Ta, Mo or W, the gap in r²SCAN is typically 0 to 15% below the measured edge of absorption, by our tests."], "values": {"refractive_index_at_long_wavelengths": 1.94, "electronic_permittivity": 3.77, "refractive_index_at_589_nm": 1.98, "refractive_index_at_589_nm_by_polarisation": {"across c": 1.94, "along c": 2.05}, "birefringence_at_long_wavelengths": 0.094, "birefringence_at_589_nm": 0.1, "abbe_number": 36, "onset_of_direct_absorption_at_1_per_μm_eV": 5.74, "onset_above_band_gap_eV": 0.19, "onset_of_direct_absorption_at_10_per_μm_eV": 6.19, "direct_absorption_at_589_nm_per_μm": 0, "efficiency_of_an_ideal_solar_cell_0.5_μm_thick_by_direct_absorption_percent": 0.0}, "structure": {"cell": {"a": 5.928, "c": 7.548}, "sites": [["Ba", "1a", 0, 0, 0], ["Ba", "2d", "1/3", "2/3", 0.3491], ["Cd", "1b", 0, 0, 0.5], ["Ti", "2d", "1/3", "2/3", 0.7903], ["O", "2d", "1/3", "2/3", 0.0257], ["O", "6i", 0.1707, 0.8293, 0.6937]], "relaxed_in": "r²SCAN", "starting_structure": "a calculated one from the Alexandria database"}, "ground_state": {"method": "r²SCAN", "program": "dft", "energy_above_hull_meV_per_atom": 29, "magnetic_order": "none"}, "notes_on_the_results": {"notes": ["Every transition is moved up by 0.91 eV, which makes the least direct gap 5.59 eV, as in HSE06. The band gap in HSE06 is 5.55 eV, and without phonons nothing is absorbed between the two.", "The transition across r²SCAN's least direct gap, at Γ, is weak: its Kane energy 2|p|²/m is 0.89 eV, as a mean over polarisations (1.3 across c and 0.00 along c). That is summed over the 2 transitions within about 0.03 eV of the lowest. The first transition at that point whose mean Kane energy is 1 eV or more lies 0.82 eV higher.", "Some polarisation reaches 1 per μm at 5.65 eV, and at 6.01 eV all of them do, a spread of 0.36 eV. By axis, it is first reached at 5.65 eV across c and 6.01 eV along c.", "Up to 13 eV, the mean ε₂, smoothed by 0.1 eV, has a peak of 7.4 at 8.5 eV."]}, "run_times": {"this_property": ["HSE06 single point with band energies (14 atoms, 36 k-points, bands at 3 k-points): 16 s on 16 vCPUs (Intel Xeon).", "r²SCAN single point with independent-particle optics (14 atoms, 100 k-points, 134 bands, k·p interpolation between the k-points): 30 s on 4 vCPUs (AMD EPYC).", "r²SCAN single point with independent-particle optics (14 atoms, 100 k-points, 1 k-point for the optics, 54 empty bands): 10 s on 4 vCPUs (AMD EPYC).", "Together these used 6.9 vCPU-minutes."]}}